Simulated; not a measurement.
{"formula": "Ba6W2ON6", "space_group": "R-3", "property": "band gap under pressure", "method": {"name": "r²SCAN, from cells of slightly less and more volume with the shape and atoms relaxed, at 0 K", "program": "dft", "known_error": "In our tests of r²SCAN on nine mostly stiff crystals without moments, the gap's dE/d ln V was on average 1.0 eV from the measured one and its dE/dP 7 meV per GPa, though a soft crystal's error per GPa can be many times that."}, "notes": ["The slopes leave out spin–orbit coupling, which can change them."], "caution": "Some of these results are doubtful; see the notes after them.", "values": {"gap_slope_with_pressure_meV_per_GPa": 1.8, "gap_slope_with_log_volume_eV": -0.09, "least_direct_gap_slope_with_log_volume_eV": 0.08, "hydrostatic_bulk_modulus_GPa": 53.5}, "structure": {"cell": {"a": 8.127, "c": 17.644}, "sites": [["Ba", "18f", 0.0237, 0.4331, 0.7499], ["W", "6c", 0, 0, 0.2527], ["O", "3a", 0, 0, 0], ["N", "18f", 0.0171, 0.2344, 0.2413]], "relaxed_in": "r²SCAN", "starting_structure": "a calculated one from the Open Quantum Materials Database"}, "ground_state": {"method": "r²SCAN", "program": "dft", "energy_above_hull_meV_per_atom": 80, "band_gap_eV": 1.06, "band_gap_with_spin_orbit_eV": 1.06, "magnetic_order": "none"}, "notes_on_the_results": {"notes": ["With 2% less and more volume (steps of 0.02 in ln V), and the shape and atoms relaxed, the pressure changes by +1.14 and −1.00 GPa, which is a bulk modulus of 53.5 GPa. Each 1% of volume changes a by 0.18% and c by 0.64%.", "The r²SCAN gap changes by +2 meV when squeezed and by −1 meV when stretched, so dE/d ln V is −0.09 eV and dE/dP is 1.8 meV per GPa.", "The least direct gap changes by 0 meV when squeezed and by +3 meV when stretched, so its dE/d ln V is 0.08 eV and its dE/dP is −1.5 meV per GPa. The two sides differ, so that slope is rough.", "A slope of under 1 eV in the volume is within the method's error, so even its sign is unsure.", "The remaining notes are on the crystal's structure and ground state.", "At its size, the gap in r²SCAN is typically 20 to 40% too narrow, by our tests, and can be under half the real one."]}, "run_times": {"this_property": ["r²SCAN relaxation in a fixed cell, 5 runs (15 atoms, 5×5×5 k-mesh): from 9 s (3 steps) to 20 s (6 steps) on 16 vCPUs (AMD EPYC), summing to 70 s.", "r²SCAN single point with band energies, 3 runs (15 atoms, 3×3×3 k-mesh, bands at 17 k-points): 11 to 12 s each on 4 vCPUs (AMD EPYC), summing to 35 s.", "Together these used 21 vCPU-minutes."]}}